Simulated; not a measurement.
{"formula": "RbPrHgSe3", "space_group": "Cmcm", "property": "refractive index and optical absorption", "method": {"name": "r²SCAN+rVV10 by independent particles, moved to HSE06's gap, without excitons, local fields, phonons or spin–orbit coupling", "program": "our DFT code", "known_error": "We have no test with 4f electrons held in the core, and in our tests on 54 other crystals with direct gaps over 1.2 eV, it missed the refractive index measured below the gap by 3% on average."}, "notes": ["If p, d or f levels of Hg form a band edge, spin–orbit coupling mixes them, which can shrink the spread between polarisations. The 4f electrons of Pr are held in the core, so every transition from or to them is missing, and the real crystal can absorb light below these onsets.", "The onsets share the error of HSE06's gap. In our tests on six semiconductors with 4f electrons in the core, HSE06's gap was narrower than the measured one, mostly an edge of absorption, by 0.35 eV on average and by up to 0.6.", "The remaining notes are on the crystal's structure and ground state.", "Pr is calculated as trivalent, with its 4f electrons held in the core, so their moment and levels are left out. Its PAW file is pslibrary's, regenerated with an added f projector that was set by agreement with VASP.", "The gap in r²SCAN+rVV10 is typically 20 to 30% too narrow, by our tests.", "With spin–orbit coupling a gap in r²SCAN+rVV10 is usually too narrow, so it needn't be nearer the real one than the gap without.", "The ground state's values with spin–orbit coupling are our DFT code's without it, plus the changes that VASP finds in r²SCAN, since our DFT code can't add it with our PAW files that hold 4f electrons in the core."], "caution": "Some of these results are doubtful; see the notes after them.", "structure": {"cell": {"a": 4.349, "b": 15.016, "c": 11.315}, "sites": [["Rb", "4c", 0, 0.254, 0.25], ["Pr", "4a", 0, 0, 0], ["Hg", "4c", 0, 0.5436, 0.25], ["Se", "4c", 0, 0.9304, 0.25], ["Se", "8f", 0, 0.3673, 0.5519]], "relaxed_in": "r²SCAN+rVV10", "starting_structure": "a calculated one, made by putting other elements into a structure from the Materials Project or the Crystallography Open Database and relaxing it with the learned potential PET-OMat"}, "values": {"refractive_index_at_long_wavelengths": 2.47, "electronic_permittivity": 6.08, "refractive_index_at_589_nm": 2.75, "refractive_index_at_589_nm_by_polarisation": {"along a": 2.8, "along b": 2.62, "along c": 2.81}, "birefringence_at_long_wavelengths": 0.161, "birefringence_at_589_nm": 0.192, "abbe_number": null, "onset_of_direct_absorption_at_1_per_μm_eV": 2.21, "onset_above_band_gap_eV": 0.07, "onset_of_direct_absorption_at_10_per_μm_eV": 3.15, "direct_absorption_at_589_nm_per_μm": 0, "efficiency_of_an_ideal_solar_cell_0.5_μm_thick_by_direct_absorption_percent": 17.8}, "ground_state": {"method": "r²SCAN+rVV10", "program": "our DFT code", "energy_above_hull_meV_per_atom": 1, "magnetic_order_without_4f_moments": "none"}, "notes_on_the_results": {"notes": ["Every transition is moved up by 0.53 eV, which makes the least direct gap 2.14 eV, as in HSE06. That is also its band gap.", "The transition across r²SCAN+rVV10's least direct gap, at Γ, is allowed: its Kane energy 2|p|²/m is 1.62 eV, as a mean over polarisations (4.9 along a, 0.00 along b and 0.00 along c). Another strong transition lies only 0.06 eV higher, and isn't counted.", "Some polarisation reaches 1 per μm at 2.15 eV, and at 2.31 eV all of them do, a spread of 0.16 eV. By axis, it is first reached at 2.15 eV along a, 2.21 eV along b and 2.31 eV along c.", "Up to 9 eV, the mean ε₂, smoothed by 0.1 eV, has peaks of 10 at 4.2 eV and 7.6 at 6.1 eV.", "The mean index rises by 0.2102 from 656 to 486 nm, for an Abbe number of 8.3, which doesn't count, since the crystal absorbs at or near those wavelengths.", "Sunlight (AM1.5G) offers 11.7 mA/cm² above the band gap of 2.14 eV, of which a film 500 nm thick on a mirror, with no reflection at its front, absorbs 10.5. With only the radiative loss of a perfect absorber with that gap, a film's efficiency would be 17.8%.", "Spin–orbit coupling, which is left out, narrows the least direct gap by an estimated 0.12 eV, and may move the onsets by as much. The absorption at 589 nm could then be much stronger.", "The remaining notes are on the crystal's structure and ground state.", "The ground state's band edges weren't searched for again with spin–orbit coupling, so its gap with that may be too wide."]}, "run_times": {"this_property": ["Our DFT code, HSE06 single point with band energies (12 atoms, 24 k-points, bands at 3 k-points): 2.3 min on 16 vCPUs (Intel Xeon).", "Our DFT code, r²SCAN+rVV10 single point with independent-particle optics (12 atoms, 81 k-points, 163 bands, k·p interpolation between the k-points): 2.6 min on 4 vCPUs (Intel Xeon).", "Our DFT code, r²SCAN+rVV10 single point with independent-particle optics (12 atoms, 81 k-points, 1 k-point for the optics, 34 empty bands): 66 s on 4 vCPUs (Intel Xeon).", "Together these used 52 vCPU-minutes."]}}